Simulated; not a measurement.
{"formula": "Rb2TiSi3O9", "space_group": "P6_3/m", "property": "elastic stiffness", "method": {"name": "r²SCAN, from the stresses under strains of about 1% with the atoms relaxed, at 0 K", "program": "dft", "known_error": "In our tests of r²SCAN on semiconductors and insulators without moments, the bulk modulus was typically 6% from the measured one (167 crystals), and the shear modulus 4%, mostly too high (57)."}, "notes": ["The constants are the independent ones, in Voigt's notation, with x along a and y in the plane of a and b.", "The first three moduli are a polycrystal's, as Hill's means of Reuss's and Voigt's bounds, and they give the sound speeds and the Debye temperature. The hydrostatic bulk modulus is a single crystal's, in the limit of zero pressure. The minimum conductivity is Cahill's estimate of what vibrations alone would carry in the same solid fully disordered, at high temperature, and isn't the crystal's.", "An elastically stable crystal can still have unstable vibrations.", "The remaining notes are on the crystal's structure and ground state.", "In a wide-gap oxide of Ti, V, Nb, Ta, Mo or W, the gap in r²SCAN is typically 0 to 15% below the measured edge of absorption, by our tests."], "structure": {"cell": {"a": 6.905, "c": 9.99}, "sites": [["Rb", "4f", "1/3", "2/3", 0.0586], ["Ti", "2b", 0, 0, 0], ["Si", "6h", 0.3783, 0.1371, 0.25], ["O", "6h", 0.4962, 0.4117, 0.25], ["O", "12i", 0.0344, 0.788, 0.613]], "relaxed_in": "r²SCAN", "starting_structure": "a measured one from the Crystallography Open Database"}, "values": {"bulk_modulus_GPa": 79.6, "shear_modulus_GPa": 55.6, "young_modulus_GPa": 135, "poisson_ratio": 0.22, "elastically_stable": true, "elastic_constants_GPa": {"C11": 146, "C12": 22.8, "C13": 49.5, "C33": 198, "C44": 48.4}, "density_g_per_cm3": 3.6, "hydrostatic_bulk_modulus_GPa": 77.7, "bulk_modulus_bounds_GPa": [77.7, 81.5], "shear_modulus_bounds_GPa": [55.0, 56.2], "universal_anisotropy_index": 0.16, "bulk_over_shear_modulus": 1.43, "young_moduli_along_x_y_z_GPa": [133, 133, 169], "linear_compressibilities_along_x_y_z_per_TPa": [5.22, 5.22, 2.44], "longitudinal_sound_speed_km_per_s": 6.54, "transverse_sound_speed_km_per_s": 3.93, "mean_sound_speed_km_per_s": 4.35, "debye_temperature_K": 540, "minimum_lattice_thermal_conductivity_W_per_m_K": 1.4}, "ground_state": {"method": "r²SCAN", "program": "dft", "energy_above_hull_meV_per_atom": 0, "magnetic_order": "none"}, "run_times": {"this_property": ["r²SCAN relaxation in a fixed cell for the elastic constants, 5 runs (30 atoms, 75 k-points): from 8 s (2 steps) to 41 s (5 steps) on 16 vCPUs (AMD EPYC), summing to 1.9 min."]}}